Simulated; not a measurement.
{"material": "Al(111) on V-ended VB₂(0001) (aluminium diboride structure)", "family": "metal films on borides", "design": {"metal": "Al(111)", "substrate": "VB2(0001):V"}, "interface": "Al(111) on V-ended VB₂(0001) (aluminium diboride structure)", "metal_structure": "fcc", "model": "A clean film on a clean face, at 0 K. It is strained to a common cell with at least six of its atoms to a layer, and never to a smaller one or a multiple of that, even where the two lattices match, so it usually meets the face at many different sites. The work of adhesion is the work to part them, or twice the metal's surface energy if that is less. The contact angle follows from it by the Young–Dupré equation.", "method": "r²SCAN+rVV10 with PAW at 450 eV, in the DFT code. The learned potential PET-MAD searched for the face's reconstruction and the film's placing, and DFT relaxed the lowest that it found, with the ceramic's lower half held and the film's outer layers rigid. There is no dipole correction. Each material's crystal and surface energy, and an insulator's band edges, were calculated once beforehand, and aren't among this design's timed runs.", "check_against_measurements": {"summary": "The work of adhesion was compared with published wetting, mostly read at second hand (Samsonov 1973, Passerone 2006 and 2007, and others). Nearly all is of liquid drops, whose works were divided by 0.78, the median ratio of the liquids' measured tensions to the calculated surface energies. On 18 pairs, changes were 1.21 J/m² off, against 1.36 for predicting none. All 18 were calculated to wet fully, though 13 were measured at over 90°, perhaps on oxidised faces. Each value is then twice the metal's surface energy, whatever the substrate. With one disputed pair, Cu on TiB₂, the method is no better than predicting no change. The height is unchecked. Those pairs are all on TiB₂, ZrB₂ and HfB₂, so the other borides are unchecked, as are films of Sb, Bi and compounds.", "properties": {"work of adhesion": {"bar": "missed, with an error in a change of 1.21 J/m² where at most 0.45 was allowed, and 55% of signs right where 80% were needed", "least_change_taken_as_resolved": "1.3 J/m²"}}}, "work_of_adhesion_J_per_m2": 2.06, "work_to_part_J_per_m2": 4.12, "work_to_part_before_sides_relax_J_per_m2": 4.45, "work_to_part_by_PET_MAD_J_per_m2": 4.04, "given_back_as_sides_relax_J_per_m2": {"film": 0.22, "ceramic": 0.12}, "contact_angle_degrees": 0, "metal_surface_energy_J_per_m2": 1.03, "ceramic_surface_energy_mean_of_both_faces_J_per_m2": 3.79, "first_layer_above_highest_ceramic_atom_angstrom": 2.09, "first_layer_to_nearest_ceramic_atom": {"Al–B": {"least_angstrom": 3.52, "mean_angstrom": 3.61, "film_atoms": 9, "film_atoms_near_the_least": 9, "near_means_within_angstrom": 0.35}, "Al–V": {"least_angstrom": 2.48, "mean_angstrom": 2.55, "film_atoms": 9, "film_atoms_near_the_least": 9, "near_means_within_angstrom": 0.35}}, "in_the_top_angstrom_of_a_cell_of_the_bare_face": "1 V", "area_angstrom2": 61.7, "film_principal_strains": [0.0673, -0.0684], "angle_as_laid_between_film_shortest_in_plane_bond_and_face_shortest_repeat_degrees": 17.0, "k_mesh": [3, 3, 1], "structure_relaxed_by_PET_MAD": {"cell_angstrom": [[-7.459, -2.584, 0.0], [1.492, -7.751, 0.0], [0.0, 0.0, 27.536]], "elements": ["B", "B", "B", "B", "B", "B", "B", "B", "B", "B", "B", "B", "B", "B", "B", "B", "V", "V", "V", "V", "V", "V", "V", "V", "B", "B", "B", "B", "B", "B", "B", "B", "B", "B", "B", "B", "B", "B", "B", "B", "V", "V", "V", "V", "V", "V", "V", "V", "B", "B", "B", "B", "B", "B", "B", "B", "B", "B", "B", "B", "B", "B", "B", "B", "V", "V", "V", "V", "V", "V", "V", "V", "Al", "Al", "Al", "Al", "Al", "Al", "Al", "Al", "Al", "Al", "Al", "Al", "Al", "Al", "Al", "Al", "Al", "Al", "Al", "Al", "Al", "Al", "Al", "Al", "Al", "Al", "Al", "Al", "Al", "Al", "Al", "Al", "Al", "Al", "Al", "Al"], "positions_angstrom": [[-4.475, -6.028, 5.5], [-5.967, -3.444, 5.5], [-1.492, -6.028, 5.5], [-2.983, -3.444, 5.5], [-2.983, -8.612, 5.5], [0.0, -3.444, 5.5], [-1.492, -0.861, 5.5], [-5.967, -8.612, 5.5], [-2.983, -6.889, 5.5], [-4.475, -4.306, 5.5], [0.0, -6.889, 5.5], [-1.492, -4.306, 5.5], [-2.983, -1.722, 5.5], [-5.967, -6.889, 5.5], [0.0, -1.722, 5.5], [-4.475, -9.473, 5.5], [-4.475, -7.751, 7.028], [-5.967, -5.167, 7.028], [-1.492, -7.751, 7.028], [-2.984, -5.167, 7.028], [-4.475, -2.584, 7.028], [-0.0, -5.167, 7.028], [-1.492, -2.584, 7.028], [1.492, -7.751, 7.028], [-4.475, -6.029, 8.507], [-5.967, -3.445, 8.507], [-1.492, -6.029, 8.507], [-2.983, -3.445, 8.507], [-2.983, -8.612, 8.507], [0.0, -3.445, 8.507], [-1.492, -0.861, 8.507], [-5.967, -8.612, 8.507], [-2.983, -6.89, 8.507], [-4.475, -4.306, 8.507], [-0.0, -6.89, 8.507], [-1.492, -4.306, 8.507], [-2.983, -1.722, 8.507], [-5.967, -6.89, 8.507], [-0.0, -1.722, 8.507], [-4.475, -9.474, 8.507], [-4.467, -7.752, 10.0], [-5.965, -5.169, 10.001], [-1.492, -7.749, 9.996], [-2.99, -5.163, 9.998], [-4.476, -2.583, 10.004], [0.004, -5.167, 9.986], [-1.494, -2.581, 9.989], [0.005, -0.002, 9.991], [-4.478, -6.028, 11.589], [-5.976, -3.454, 11.586], [-1.497, -6.011, 11.544], [-2.996, -3.428, 11.532], [-2.966, -8.607, 11.552], [-0.0, -3.456, 11.51], [-1.493, -0.857, 11.543], [-5.947, -8.619, 11.543], [-2.98, -6.874, 11.571], [-4.496, -4.303, 11.564], [0.003, -6.881, 11.503], [-1.498, -4.298, 11.537], [-2.979, -1.71, 11.575], [-5.952, -6.903, 11.544], [-0.004, -1.726, 11.534], [-4.461, -9.485, 11.543], [-4.404, -7.818, 12.955], [-6.056, -5.246, 12.97], [-1.447, -7.673, 12.943], [-3.015, -5.068, 12.943], [-4.469, -2.571, 13.016], [0.025, -5.183, 12.901], [-1.459, -2.613, 12.924], [-0.042, 0.017, 12.93], [-4.66, -9.696, 15.065], [-9.797, -11.106, 15.149], [-7.438, -9.241, 15.05], [-3.538, -12.208, 15.101], [-8.797, -13.494, 15.055], [-6.532, -11.73, 15.04], [-3.814, -14.803, 15.153], [-8.603, -16.28, 15.234], [-6.376, -14.302, 15.078], [-6.187, -10.228, 17.401], [-3.879, -8.455, 17.417], [-8.948, -9.414, 17.456], [-5.624, -12.8, 17.39], [-3.353, -11.02, 17.443], [-8.457, -11.985, 17.395], [-5.172, -15.394, 17.423], [-2.846, -13.62, 17.452], [-7.937, -14.566, 17.427], [-7.774, -10.481, 19.732], [-5.454, -8.758, 19.732], [-3.133, -7.036, 19.732], [-7.277, -13.064, 19.732], [-4.956, -11.342, 19.732], [-2.636, -9.619, 19.732], [-6.78, -15.648, 19.732], [-4.459, -13.926, 19.732], [-2.139, -12.203, 19.732], [-4.349, -9.906, 22.036], [-9.487, -10.768, 22.036], [-7.166, -9.045, 22.036], [-3.852, -12.49, 22.036], [-8.99, -13.351, 22.036], [-6.669, -11.629, 22.036], [-3.354, -15.074, 22.036], [-8.492, -15.935, 22.036], [-6.172, -14.213, 22.036]]}, "structure_relaxed_by_DFT": {"cell_angstrom": [[-7.459, -2.584, 0.0], [1.492, -7.751, 0.0], [0.0, 0.0, 27.536]], "elements": ["B", "B", "B", "B", "B", "B", "B", "B", "B", "B", "B", "B", "B", "B", "B", "B", "V", "V", "V", "V", "V", "V", "V", "V", "B", "B", "B", "B", "B", "B", "B", "B", "B", "B", "B", "B", "B", "B", "B", "B", "V", "V", "V", "V", "V", "V", "V", "V", "B", "B", "B", "B", "B", "B", "B", "B", "B", "B", "B", "B", "B", "B", "B", "B", "V", "V", "V", "V", "V", "V", "V", "V", "Al", "Al", "Al", "Al", "Al", "Al", "Al", "Al", "Al", "Al", "Al", "Al", "Al", "Al", "Al", "Al", "Al", "Al", "Al", "Al", "Al", "Al", "Al", "Al", "Al", "Al", "Al", "Al", "Al", "Al", "Al", "Al", "Al", "Al", "Al", "Al"], "positions_angstrom": [[-4.475, -6.028, 5.5], [-5.967, -3.444, 5.5], [-1.492, -6.028, 5.5], [-2.983, -3.444, 5.5], [-2.983, -8.612, 5.5], [0.0, -3.444, 5.5], [-1.492, -0.861, 5.5], [-5.967, -8.612, 5.5], [-2.983, -6.889, 5.5], [-4.475, -4.306, 5.5], [0.0, -6.889, 5.5], [-1.492, -4.306, 5.5], [-2.983, -1.722, 5.5], [-5.967, -6.889, 5.5], [0.0, -1.722, 5.5], [-4.475, -9.473, 5.5], [-4.475, -7.751, 7.028], [-5.967, -5.167, 7.028], [-1.492, -7.751, 7.028], [-2.984, -5.167, 7.028], [-4.475, -2.584, 7.028], [-0.0, -5.167, 7.028], [-1.492, -2.584, 7.028], [1.492, -7.751, 7.028], [-4.475, -6.029, 8.507], [-5.967, -3.445, 8.507], [-1.492, -6.029, 8.507], [-2.983, -3.445, 8.507], [-2.983, -8.612, 8.507], [0.0, -3.445, 8.507], [-1.492, -0.861, 8.507], [-5.967, -8.612, 8.507], [-2.983, -6.89, 8.507], [-4.475, -4.306, 8.507], [0.0, -6.89, 8.507], [-1.492, -4.306, 8.507], [-2.983, -1.722, 8.507], [-5.967, -6.89, 8.507], [0.0, -1.722, 8.507], [-4.475, -9.474, 8.507], [-4.465, -7.752, 10.012], [-5.966, -5.17, 10.01], [-1.491, -7.749, 10.009], [-2.991, -5.162, 10.01], [-4.477, -2.584, 10.016], [0.003, -5.169, 9.999], [-1.498, -2.583, 10.002], [0.006, -0.003, 10.006], [-4.476, -6.031, 11.568], [-5.972, -3.455, 11.573], [-1.494, -6.019, 11.544], [-2.999, -3.434, 11.535], [-2.969, -8.612, 11.552], [-0.006, -3.456, 11.51], [-1.491, -0.86, 11.534], [-5.948, -8.618, 11.539], [-2.976, -6.88, 11.554], [-4.493, -4.307, 11.561], [0.006, -6.885, 11.509], [-1.499, -4.304, 11.537], [-2.985, -1.718, 11.567], [-5.953, -6.9, 11.531], [-0.005, -1.728, 11.536], [-4.462, -9.484, 11.547], [-4.409, -7.793, 12.942], [-6.043, -5.244, 12.947], [-1.45, -7.697, 12.934], [-3.013, -5.096, 12.93], [-4.484, -2.584, 13.011], [0.032, -5.176, 12.892], [-1.483, -2.601, 12.914], [-0.027, 0.004, 12.918], [-4.681, -9.658, 15.06], [-9.743, -11.171, 15.142], [-7.456, -9.219, 15.045], [-3.658, -12.182, 15.116], [-8.843, -13.588, 15.055], [-6.628, -11.699, 15.052], [-3.857, -14.791, 15.125], [-8.665, -16.356, 15.219], [-6.399, -14.282, 15.068], [-6.157, -10.202, 17.407], [-3.835, -8.436, 17.411], [-8.919, -9.396, 17.454], [-5.581, -12.778, 17.378], [-3.313, -11.011, 17.451], [-8.406, -11.973, 17.394], [-5.138, -15.378, 17.43], [-2.836, -13.615, 17.438], [-7.923, -14.571, 17.432], [-7.779, -10.478, 19.732], [-5.458, -8.756, 19.732], [-3.138, -7.034, 19.732], [-7.281, -13.062, 19.732], [-4.961, -11.34, 19.732], [-2.64, -9.617, 19.732], [-6.784, -15.646, 19.732], [-4.464, -13.924, 19.732], [-2.143, -12.201, 19.732], [-4.353, -9.904, 22.036], [-9.491, -10.766, 22.036], [-7.171, -9.043, 22.036], [-3.856, -12.488, 22.036], [-8.994, -13.349, 22.036], [-6.674, -11.627, 22.036], [-3.359, -15.072, 22.036], [-8.497, -15.933, 22.036], [-6.176, -14.21, 22.036]]}, "work_of_adhesion_is_capped": "The calculated work to part is larger than the metal's own work of cohesion, so the work of adhesion is the latter. The work to part is the interface's, and a margin of under about 0.1 J/m² doesn't settle which would break first.", "run_times": ["search of a film's placings with PET-MAD (108 atoms): 76 s on 16 vCPUs (AMD EPYC).", "r²SCAN+rVV10 relaxation of a slab, 5 runs (36 to 108 atoms): 29 to 244 s each on 16 vCPUs (AMD EPYC, Intel Xeon)."]}